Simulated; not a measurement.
{"what": "The passage of one Rh atom through monolayer 1H-MoS₂ with two S vacancies, one in each face and as close as they can be, at 2% biaxial tension.", "series": ["Metals through monolayer 1H-MoS₂ with two S vacancies, one in each face and as close as they can be, at 2% biaxial tension (the metal changes)", "Rh through monolayer 1H-MoS₂ with two S vacancies, one in each face and as close as they can be, under biaxial tension (the strain changes)"], "method": "Plane-wave PAW DFT in our DFT code, with a smooth cutoff about 450 eV, Gaussian smearing of 0.01 eV, a dipole correction and a search for lower electronic states at each minimum and top. Structures, and every value that names no other method, are from r²SCAN+rVV10 on Γ alone, at its own lattice constant. The values of HSE06+rVV10, rev-vdW-DF2, RPBE are single points at those structures, and not their own minima or saddles. HSE06's rVV10 has our DFT code's own fitted damping. RPBE has no dispersion. Each value under energies includes the change that r²SCAN+rVV10 gave on a Γ-centred 3×3 k-mesh. The periodic cell is neutral, with one guest, and the sheet free-standing, with no substrate, metal film or field. Energies are static, with no zero-point or thermal terms, and with collinear spin and no spin–orbit coupling.", "search": "The learned potential PET-MAD-S 1.6 proposed the structures: it dropped the atom on up to ten spots of each face (or of one, where they're alike) and put it at 16 random places in the sheet, all within 2.5 Å of the defect's middle, and relaxed 9 ways through, of which 1 had its minima relaxed in DFT. The minima and tops given here were then relaxed in r²SCAN+rVV10, with every atom free and the cell fixed, the tops by a climbing elastic band. The atom was also dropped into the widest channel in r²SCAN+rVV10 itself. The path is the lowest over all those hops, which may be joined through copies by symmetry. Hops that looked far lower than the highest weren't climbed. No path was tried on which the atom stays behind in place of one of the sheet's, so a lower route may exist.", "lab_check": "The barriers are unchecked, as we found no measured one for a metal's passage through a known opening. Against related measurements, mostly on supported sheets or bulk crystals, r²SCAN+rVV10 missed two of our marks. Taking a top under the free atom's energy plus 0.3 eV as passable, it gave 4 of 5 reported outcomes (3 of them inferred with DFT's help), but not the only one that was blocked, Au at bilayer silica. For K on graphene it gave a binding 46% (0.46 eV) stronger, and a height just over 7% lower, than those on graphite, against marks of 25% and 7%. It met our marks on 6 bond lengths in graphene's holes (1.2% off on average; 4 are EXAFS fits of N-doped carbon powders) and on adatoms' sites and magnetism (5 of 6 right, but not Co's site).", "known_errors": "The search can miss a lower path or minimum. A second one, with other random starts and twice the effort, moved 5 of 58 random cases' barriers by over 0.1 eV: one down by 0.4 eV (53%), and four up by 8 to 14%. Another learned potential led DFT to a barrier over 0.1 eV lower in 2 of 27 (by 4 to 5%), and to such a deeper minimum in 1 of 28 (by 7% of its binding). Cells about twice as large moved 10 barriers by 0.05 eV on average (1.5% of their mean, but 45% of the smallest), and their binding energies by up to 7%, though the cases that depend most on the k-mesh weren't among them. In 4 cases VASP, on the same structures, differed by up to 0.02 eV in the barrier (at most 8%) and up to 0.13 eV in the binding energy (29% of that one).", "definitions": "A minimum counts if the guest has pulled none of the sheet's atoms from its place and lies within 3.3 Å of the defect's axis, or else only where no other was found. A landing is the lowest such one that an atom dropped from that side relaxed into, which can lie within the sheet, or at which the proposed paths stopped at over 2.1 Å from the middle on that side, if the way from there has the same top. A barrier is the path's top over that landing, so it leaves out the energy to get away again afterwards. The binding energy is the free atom's and the empty sheet's, less that of the deepest minimum that counts, which needn't lie on the path. A height is over the sheet's middle plane, as that lies about the atom. The solid metal is fcc Rh.", "empty_sheet": {"cell": "Mo27S52", "unstrained_lattice_constant_A": 3.172, "faces_are_alike": true, "widest_straight_channel_radius_to_the_nuclei_A": 1.77, "cell_moment_muB": {"r²SCAN+rVV10": 0.0, "HSE06+rVV10": 0.0, "rev-vdW-DF2": 0.0, "RPBE": 0.0}, "highest_filled_and_lowest_empty_level_from_the_upper_vacuum_eV": {"r²SCAN+rVV10": [-5.95, -5.02], "HSE06+rVV10": [-6.26, -4.85]}, "about": "This is the lowest form that was found from starts near the plain cut. One whose atoms have hopped to other sites could be lower.", "largest_move_as_the_opening_relaxed_A": 0.18}, "free_atom_moment_muB": {"r²SCAN+rVV10": 3.0, "HSE06+rVV10": 3.0, "rev-vdW-DF2": 3.0, "RPBE": 3.0}, "outcome": "In r²SCAN+rVV10 the opening holds the atom 1.7 eV more tightly than the perfect sheet does, so getting away costs more than passing.", "energies": {"barrier_from_above_eV": {"r²SCAN+rVV10": 1.43, "HSE06+rVV10": 1.31, "rev-vdW-DF2": 1.44, "RPBE": 1.82}, "binding_energy_eV": {"r²SCAN+rVV10": 4.81, "HSE06+rVV10": 4.61, "rev-vdW-DF2": 5.09, "RPBE": 4.01}, "top_over_the_free_atom_eV": {"r²SCAN+rVV10": -3.38, "HSE06+rVV10": -3.3, "rev-vdW-DF2": -3.65, "RPBE": -2.19}, "deepest_minimum_over_the_solid_metal_eV": {"r²SCAN+rVV10": 0.97}, "top_over_the_solid_metal_eV": {"r²SCAN+rVV10": 2.41}, "deepest_minimum_over_an_adatom_on_the_perfect_sheet_eV": {"r²SCAN+rVV10": -1.72, "HSE06+rVV10": -1.86, "rev-vdW-DF2": -1.7, "RPBE": -1.55}, "top_over_an_adatom_on_the_perfect_sheet_eV": {"r²SCAN+rVV10": -0.29, "HSE06+rVV10": -0.55, "rev-vdW-DF2": -0.26, "RPBE": 0.27}}, "agreement": {"barrier_from_above": "The 4 functionals span 0.51 eV (36% of r²SCAN+rVV10's value), and agree on the sign.", "binding_energy": "The 4 functionals span 1.08 eV (22% of r²SCAN+rVV10's value), and agree on the sign.", "top_over_the_free_atom": "The 4 functionals span 1.46 eV (43% of r²SCAN+rVV10's value), and agree on the sign."}, "rates": {"about": "log₁₀ of the passages a second of an atom at the upper landing, by Arrhenius's law with an assumed, and not calculated, attempt frequency of 10¹³ per second. It leaves out getting away on the far side, and the atom's leaving by easier ways.", "at_100_C": {"r²SCAN+rVV10": -6.3, "HSE06+rVV10": -4.7, "rev-vdW-DF2": -6.4, "RPBE": -11.6, "spread_in_decades": 6.9}, "at_400_C": {"r²SCAN+rVV10": 2.3, "HSE06+rVV10": 3.2, "rev-vdW-DF2": 2.2, "RPBE": -0.6, "spread_in_decades": 3.8}}, "landing_from_above": {"height_A": 1.8, "nearest_neighbours_A": {"Mo": [2.55, 2.55, 2.55]}, "guest_hirshfeld_moment_muB": 0.79, "guest_bader_charge_e": -0.17, "largest_move_of_a_sheet_atom_A": 0.11, "cell_moment_muB": {"r²SCAN+rVV10": 1.0, "HSE06+rVV10": 1.0, "rev-vdW-DF2": 1.0, "RPBE": 1.0}, "highest_filled_and_lowest_empty_level_from_the_upper_vacuum_eV": {"r²SCAN+rVV10": [-5.73, -5.03], "HSE06+rVV10": [-6.09, -4.67]}}, "top_of_the_path": {"height_A": 0.0, "nearest_neighbours_A": {"Mo": [2.29, 2.3, 2.3]}, "guest_hirshfeld_moment_muB": 0.06, "guest_bader_charge_e": -0.61, "largest_move_of_a_sheet_atom_A": 0.61, "cell_moment_muB": {"r²SCAN+rVV10": 1.0, "HSE06+rVV10": 1.0, "rev-vdW-DF2": 1.0, "RPBE": 1.0}, "highest_filled_and_lowest_empty_level_from_the_upper_vacuum_eV": {"r²SCAN+rVV10": [-5.89, -5.64], "HSE06+rVV10": [-6.17, -5.44]}, "energy_of_bending_the_sheet_alone_eV": 2.86}, "path": {"about": "From above to below, in r²SCAN+rVV10, without the finer mesh. Energies count from the landing from above, and the images' include the smearing's entropy.", "steps": [{"minimum_eV": 0.0, "height_A": 1.8, "nearest_neighbours_A": {"Mo": [2.55, 2.55, 2.55]}}, {"hop": "climbed", "top_eV": 1.48, "images_height_A": [1.8, 1.3, 0.76, 0.0, -0.79, -1.42, -1.8], "images_eV": [0.0, 0.48, 0.72, 1.48, 0.71, 0.31, 0.0], "images_cell_moment_muB": [1.0, 1.0, 1.0, 1.0, 1.0, 1.0, 1.0]}, {"minimum_eV": 0.0, "height_A": -1.8, "nearest_neighbours_A": {"Mo": [2.55, 2.55, 2.55]}}], "crosses_this_far_from_the_axis_A": 0.0}, "structures": {"about": "Cartesian positions in Å, from r²SCAN+rVV10, of the guest and of 24 of the sheet's atoms about its way.", "cell": [[14.561, 8.407, 0.0], [-14.561, 8.407, 0.0], [0.0, 0.0, 17.0]], "empty": ["Mo 3.17 -1.83 0.00", "Mo 1.47 0.85 0.00", "S 3.11 0.02 1.53", "S 3.11 0.02 -1.53", "Mo 4.81 0.94 0.00", "Mo -1.47 0.85 0.00", "Mo -3.22 3.69 0.00", "S -1.57 2.69 1.53", "S -1.57 2.69 -1.53", "Mo 0.00 3.67 0.00", "S 1.57 2.69 1.53", "S 1.57 2.69 -1.53", "Mo 3.22 3.69 0.00", "Mo -1.59 -4.63 0.00", "Mo -3.17 -1.83 0.00", "S -1.54 -2.71 1.53", "S -1.54 -2.71 -1.53", "Mo 1.59 -4.63 0.00", "Mo 0.00 -1.69 0.00", "S 1.54 -2.71 1.53", "S 1.54 -2.71 -1.53", "Mo -4.81 0.94 0.00", "S -3.11 0.02 1.53", "S -3.11 0.02 -1.53"], "landing_from_above": ["Rh 0.00 0.00 1.81", "Mo 3.20 -1.85 0.01", "Mo 1.56 0.90 0.01", "S 3.16 0.02 1.54", "S 3.16 0.00 -1.54", "Mo 4.83 0.93 0.00", "Mo -1.56 0.90 0.01", "Mo -3.22 3.71 0.00", "S -1.59 2.73 1.54", "S -1.58 2.74 -1.54", "Mo 0.00 3.70 0.01", "S 1.59 2.73 1.54", "S 1.58 2.74 -1.54", "Mo 3.22 3.71 0.00", "Mo -1.61 -4.65 0.00", "Mo -3.20 -1.85 0.01", "S -1.57 -2.74 1.54", "S -1.58 -2.74 -1.54", "Mo 1.61 -4.65 0.00", "Mo 0.00 -1.81 0.01", "S 1.57 -2.74 1.54", "S 1.58 -2.74 -1.54", "Mo -4.83 0.93 0.00", "S -3.16 0.02 1.54", "S -3.16 0.00 -1.54"], "top_of_the_path": ["Rh 0.00 0.00 0.00", "Mo 3.19 -1.84 0.00", "Mo 1.99 1.15 0.05", "S 3.35 0.01 1.60", "S 3.33 0.03 -1.56", "Mo 4.96 0.93 0.01", "Mo -1.99 1.15 -0.03", "Mo -3.28 3.83 0.00", "S -1.69 2.87 1.57", "S -1.69 2.89 -1.59", "Mo 0.00 3.68 0.00", "S 1.69 2.89 1.60", "S 1.69 2.86 -1.56", "Mo 3.28 3.83 0.01", "Mo -1.67 -4.76 -0.01", "Mo -3.19 -1.84 -0.01", "S -1.65 -2.90 1.57", "S -1.65 -2.90 -1.59", "Mo 1.67 -4.75 0.00", "Mo 0.00 -2.29 -0.01", "S 1.64 -2.90 1.57", "S 1.65 -2.90 -1.58", "Mo -4.96 0.93 -0.01", "S -3.33 0.02 1.56", "S -3.34 0.02 -1.59"]}, "run_times": ["relaxation with r²SCAN+rVV10 in our DFT code (3 atoms): 6 s on 8 vCPUs (AMD EPYC).", "starting structures, relaxed by the learned potential PET-MAD-S 1.6 (79 atoms): 62 s on 4 vCPUs (AMD EPYC).", "r²SCAN+rVV10 relaxations in our DFT code, with searches for lower electronic states, 18 runs (79 to 80 atoms): 153 to 359 s each on 16 vCPUs (AMD EPYC).", "a search for resting places and paths, by the learned potential PET-MAD-S 1.6 (80 atoms): 1,199 s on 8 vCPUs (AMD EPYC).", "r²SCAN+rVV10 climbing elastic band in our DFT code, with a search for lower electronic states at its top (80 atoms): 1,479 s on 16 vCPUs (AMD EPYC).", "single points in our DFT code, with searches for lower electronic states, by r²SCAN+rVV10, rev-vdW-DF2, RPBE, 4 runs (1 to 80 atoms): 60 to 763 s each on 16 vCPUs (AMD EPYC).", "HSE06+rVV10 single point in our DFT code, started from r²SCAN+rVV10's, with searches for lower electronic states, 4 runs (1 to 80 atoms): 14 to 54 s each on one H200.", "single points in our DFT code, with searches for lower electronic states, by r²SCAN+rVV10 (79 atoms): 729 s on 16 vCPUs (Intel Xeon).", "r²SCAN+rVV10 relaxation of the solid metal in our DFT code (1 atoms): 10 s on 8 vCPUs (AMD EPYC)."]}